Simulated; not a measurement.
{"formula": "YMgCuP2", "space_group": "P3m1", "property": "effective masses", "method": {"name": "r²SCAN without spin–orbit coupling or phonons, as the bare bands' conductivity masses, averaged over each edge's carriers at 300 K", "program": "The DFT code and BoltzTraP2 26.3.1"}, "notes": ["A carrier's mass is the harmonic mean over directions.", "The distance to the next band is the least at one k-point, among the states within 0.1 eV of the edge.", "Spin–orbit coupling splits a degenerate valence top, and can make the holes' density-of-states mass lighter."], "caution": "Some of these results are doubtful; see the notes after them.", "values": {"electron_mass_mₑ": 0.49, "electron_density_of_states_mass_mₑ": 1.3, "effective_density_of_conduction_states_at_300_K_per_cm3": 3.8e+19, "conduction_bottom_at": "L", "distance_to_the_next_conduction_band_eV": 1.72, "hole_mass_mₑ": 0.33, "hole_masses_by_direction_mₑ": {"in the ab plane": 0.25, "along c": 0.85}, "hole_density_of_states_mass_mₑ": 0.65, "effective_density_of_valence_states_at_300_K_per_cm3": 1.3e+19, "valence_top_at": "Γ", "distance_to_the_next_valence_band_eV": 0.0}, "structure": {"cell": {"a": 4.022, "c": 6.752}, "sites": [["Y", "1a", 0, 0, 0], ["Mg", "1b", "1/3", "2/3", 0.3996], ["Cu", "1c", "2/3", "1/3", 0.6759], ["P", "1b", "1/3", "2/3", 0.767], ["P", "1c", "2/3", "1/3", 0.2575]], "relaxed_in": "r²SCAN", "starting_structure": "a calculated one, made by putting other elements into a structure from the Materials Project or the Crystallography Open Database and relaxing it with the learned potential PET-OMat"}, "ground_state": {"method": "r²SCAN", "program": "dft", "energy_above_hull_meV_per_atom": 0, "magnetic_order": "none"}, "notes_on_the_results": {"notes": ["Two bands meet at the valence top.", "The gap of these bands, 0.39 eV, is well under HSE06's with spin–orbit coupling, 0.75, so a light band's mass is probably too light.", "The remaining notes are on the crystal's structure and ground state.", "In r²SCAN, a gap as narrow as this crystal's is often half the real one, or less."], "on_the_method": {"known_error": "These bands' gap is far from HSE06's, which our tests don't cover, and a light band's mass can then be off by a factor of two or more."}}, "run_times": {"this_property": ["r²SCAN single point with band energies, 5 runs (5 atoms, 288 k-points): from 12 s (bands at 72 k-points) to 20 s (bands at 320 k-points) on 4 vCPUs (AMD EPYC), summing to 84 s.", "BoltzTraP2, band interpolation and Boltzmann transport (5 atoms, 3 bands, 513 irreducible k-points): 10 s on 4 vCPUs (AMD EPYC).", "Together these used 6.3 vCPU-minutes."]}}